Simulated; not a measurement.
{"formula": "CeVO4", "space_group": "I4_1/amd", "property": "relaxed structure and ground state", "method": {"name": "r²SCAN0", "program": "dft", "in_general": "The crystal is relaxed with density functional theory in a plane-wave PAW code, using r²SCAN0, a hybrid of r²SCAN with a quarter of exact exchange, with spin. DFT starts from a learned potential's guess (PET-MAD or PET-OMat) where that lies near the starting structure, and from the starting structure too where the guess goes far. A few collinear magnetic orders are tried wherever a moment survives, and the relaxation keeps the starting symmetry unless such an order lowers it. All this is at 0 K, for perfectly ordered crystals, without zero-point energy, spin–orbit coupling, a Hubbard U or long-range dispersion forces. Here r²SCAN relaxes each crystal first and searches its magnetic orders. r²SCAN0 then relaxes it again on a coarser k-mesh, and its energy is corrected to the usual mesh by the change that r²SCAN shows between the two. In HSE06, where we tested it, that leaves an error of about 2 meV per atom in an insulator, and up to 20 in a metal. Where both functionals give a crystal no moments and a gap of over 0.15 eV, and r²SCAN shows that the coarser mesh displaces its structure, that is corrected in the same way.", "caveats": ["Elemental Ce has several states of the f electrons in r²SCAN0, and we haven't checked that the lowest is found. So a formation energy is less sure than usual."]}, "notes": ["Ce's 4f electrons are in the valence. Functionals often place such levels poorly, and we haven't tested r²SCAN0 on them.", "Elemental Ce has several states of the f electrons in r²SCAN0, and we haven't checked that the lowest is found. So a formation energy is less sure than usual."], "caution": "Some of these results are doubtful; see the notes after them.", "structure": {"origin_choice": 2, "cell": {"a": 7.367, "c": 6.474}, "sites": [["Ce", "4a", 0, 0.75, 0.125], ["V", "4b", 0, 0.25, 0.375], ["O", "16h", 0, 0.0728, 0.2086]], "relaxed_in": "r²SCAN0", "starting_structure": "a measured one from the Crystallography Open Database", "before_relaxation": {"space_group": "I4_1/amd", "origin_choice": 2, "cell": {"a": 7.383, "c": 6.485}, "sites": [["Ce", "4a", 0, 0.75, 0.125], ["V", "4b", 0, 0.25, 0.375], ["O", "16h", 0, 0.0717, 0.2066]]}}, "values": {"volume_Å3_per_atom": 14.64, "density_g_per_cm3": 4.82, "band_gap_eV": 3.33, "magnetic_order": "antiferromagnetic", "net_spin_moment_μB_per_formula_unit": 0.0, "largest_atomic_spin_moment_μB": 0.95}, "measured": ["Measured at an unlisted temperature: a = 7.383 Å and c = 6.485 Å (Zeitschrift für Naturforschung B 45, 598, 1990; COD 7223689). The relaxed volume is 0.6% smaller. In the measured cell, the relaxed fractional coordinates put every atom within 0.02 Å of its measured place."], "notes_on_the_results": {"notes": ["Relaxed CeVO₄: space group I4_1/amd, 12 atoms in the primitive cell, 14.64 Å³ per atom, 4.82 g/cm³", "Neighbours: Ce has 8 O (4 at 2.44 and 4 at 2.52 Å) [distorted CeO₈ triangular dodecahedron]. V has 4 O at 1.69 Å [VO₄ tetrahedron, angles 101 to 114°]. O has 1 V at 1.69 Å and 2 Ce at 2.44 and 2.52 Å. The shortest Ce–V distance is 3.24 Å.", "Formation energy: −3.356 eV per atom, from distorted fcc Ce (space group I4/mmm, ferromagnetic in the lowest state that our search found in r²SCAN0), bcc V (space group Im-3m) and O₂ molecules.", "Magnetism: antiferromagnetic, with no net moment. Spins are opposed in 1/4 of the Ce–Ce pairs at 4.02 Å. The spins form (101) layers 1.2 to 3.6 Å apart, two up and two down. The moments within atomic spheres, whose radii are about 0.4 of each atom's shortest bond and so grow with it, are Ce ±0.95 μB. r²SCAN's lowest order has no gap, so the orders were also searched in r²SCAN with a U, and its best with opposed spins was then relaxed in r²SCAN0, as were parallel spins. In r²SCAN0 it lies 46 meV per Ce below them.", "The d or f electrons can settle in several states. Started from orbitals that a U had ordered, they end 5 meV per atom lower than from the usual start, before r²SCAN0 moves any atom, and that state is given. The U itself isn't in the result.", "r²SCAN0 began from r²SCAN's result, and ran on a coarser k-mesh. r²SCAN makes this crystal a metal, unlike r²SCAN0, so it can't correct the energy for that mesh, which may leave it off by a few meV per atom.", "r²SCAN had relaxed the crystal to 14.70 Å³ per atom.", "Band gap (r²SCAN0): 3.33 eV on the run's own k-mesh. The search for edges between its points didn't find this state of the orbitals again, so the gap may be smaller."], "on_the_method": {"caveats": ["The search for edges between its points didn't find this state of the orbitals again, so the gap may be smaller."]}}, "run_times": {"this_calculation": ["r²SCAN single point, 13 runs: from 7 s (12 atoms, 5×5×5 k-mesh, light settings) to 2.1 min (24 atoms, 48 k-points, spin-polarised, light settings) on 4 vCPUs, summing to 9.0 min.", "r²SCAN single point, 11 runs (spin-polarised): from 24 s (24 atoms, 64 k-points, light settings) to 6.5 min (24 atoms, 250 k-points) on 16 vCPUs, summing to 22 min.", "r²SCAN relaxation, 3 runs (spin-polarised): from 49 s (12 atoms, 6×6×6 k-mesh, 5 steps) to 7.4 min (24 atoms, 108 k-points, 6 steps) on 16 vCPUs, summing to 11 min.", "r²SCAN relaxation (24 atoms, 250 k-points, spin-polarised, 7 steps): 5.5 min on 32 vCPUs (AMD EPYC).", "r²SCAN+U single point, 13 runs: from 9 s (12 atoms, 32 k-points, light settings) to 1.9 min (12 atoms, 6×6×6 k-mesh, spin-polarised) on 4 vCPUs (AMD EPYC), summing to 9.3 min.", "r²SCAN+U search for the lowest filling of the orbitals, 2 runs (12 atoms, 3×3×3 k-mesh, spin-polarised, light settings): 15 to 92 s each on 4 vCPUs (AMD EPYC).", "r²SCAN0 single point, 9 runs (spin-polarised): from 2.0 min (12 atoms, 4×4×4 k-mesh) to 23 min (24 atoms, 32 k-points) on 16 vCPUs, summing to 81 min.", "PBEsol+U single point, 8 runs (spin-polarised): from 7 s (12 atoms, 3×3×3 k-mesh) to 35 s (24 atoms, 9 k-points) on 4 vCPUs, summing to 2.5 min.", "PBEsol+U search for the lowest filling of the orbitals, 4 runs (spin-polarised, light settings): from 40 s (12 atoms, 3×3×3 k-mesh) to 2.7 min (24 atoms, 9 k-points) on 4 vCPUs, summing to 7.1 min.", "r²SCAN0 relaxation, 4 runs (spin-polarised): from 14 min (24 atoms, 32 k-points, 5 steps) to 34 min (24 atoms, 32 k-points, 6 steps) on 16 vCPUs, summing to 1.9 h.", "r²SCAN single point with band energies, 2 runs (24 atoms, 256 k-points, spin-polarised): 3.6 min (bands at 208 k-points) and 4.2 min (bands at 34 k-points) on 16 vCPUs (AMD EPYC).", "r²SCAN0 single point with band energies (24 atoms, 30 k-points, bands at 1 k-point, spin-polarised): 6.2 min on 16 vCPUs (AMD EPYC).", "Together these used 69 vCPU-hours."]}}